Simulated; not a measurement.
{"formula": "Sr8As5I", "space_group": "I-4", "property": "Bader charges", "method": {"name": "r²SCAN+rVV10, with Bader's analysis of the density", "program": "our DFT code", "known_error": "In our tests on over 100 crystals, our DFT code's and VASP's mean charges of an element differed by 0.01 e in the median, and by about 0.3 e at most, in perchlorates, where our DFT code's match a calculation with all the electrons."}, "notes": ["A Bader charge is not an oxidation state: in a salt it's usually smaller, and in an alloy it also counts how the atoms share the space.", "Our own script averages the atoms' charges, and gives any maximum of the density on a bond between two like atoms of a non-metal or metalloid to those atoms.", "The values leave out spin–orbit coupling.", "The remaining notes are on the crystal's structure and ground state.", "The gap in r²SCAN+rVV10 is typically 20 to 30% too narrow, by our tests."], "values": {"mean_charges_e": {"Sr": 1.38, "As": -2.03, "I": -0.91}, "mean_basin_volumes_Å3": {"Sr": 20.7, "As": 44.1, "I": 45.3}}, "structure": {"cell": {"a": 9.55, "c": 9.457}, "sites": [["Sr", "8g", 0.0681, 0.3085, 0.931], ["Sr", "8g", 0.0768, 0.1634, 0.309], ["As", "2a", 0, 0, 0], ["As", "8g", 0.1339, 0.2472, 0.6202], ["I", "2c", 0, 0.5, 0.25]], "relaxed_in": "r²SCAN+rVV10", "starting_structure": "a calculated one, made by putting other elements into a structure from the Materials Project or the Crystallography Open Database and relaxing it with the learned potential PET-OMat"}, "ground_state": {"method": "r²SCAN+rVV10", "program": "our DFT code", "energy_above_hull_meV_per_atom": 0, "magnetic_order": "none"}, "run_times": {"this_property": ["Our DFT code, r²SCAN+rVV10 single point with Bader charges (14 atoms, 96 k-points): 65 s on 4 vCPUs (Intel Xeon)."]}}